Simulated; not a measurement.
{"formula": "TlCe4S8", "space_group": "C2/m", "property": "electric field gradients and quadrupole couplings", "method": {"name": "r²SCAN+rVV10", "program": "dft", "known_error": "In our tests on 74 crystals, none a known magnet or with a U, 83 quadrupole couplings lay typically 10% from the measured ones, but small ones can be far off, and in four salts with nearly degenerate d orbitals Fe's Mössbauer splittings were mostly 1.6 to 3 times too large."}, "notes": ["The gradients are for atoms at rest. Vzz is the tensor's principal value of largest size. A coupling is the size of eQVzz/h, for the isotope's tabulated quadrupole moment Q (Stone, IAEA, INDC(NDS)-0833, 2021). A site's number counts its element's sites in the structure's order.", "Spin–orbit coupling is left out, which can move the gradients at and beside Tl and Ce. In our tests it moved some heavy elements' by next to nothing, and Bi's in Bi₂Se₃ by over half.", "We haven't compared a gradient at Tl with measurement, so the known error doesn't cover it.", "The gradients are those of the magnetic state, whose order, uneven filling of the orbitals or slight distortion can give a site a gradient or an asymmetry that the structure's symmetry forbids. Where it makes a site's atoms differ, the largest is given. An NQR line leaves out the hyperfine field of that order, which would split it.", "The remaining notes are on the crystal's structure and ground state.", "r²SCAN leaves the 4f electron of trivalent Ce at the Fermi level, which can make an insulator a metal. A partly filled 4f shell has several states in r²SCAN, and a calculation can end in one that is up to 0.1 eV per atom above the lowest.", "r²SCAN+rVV10 can give a metal moments that are too large, or that the real one lacks, and can choose the wrong order."], "caution": "Some of these results are doubtful; see the notes after them.", "structure": {"cell": {"a": 14.287, "b": 8.266, "c": 9.882, "beta": 134.88}, "sites": [["Tl", "2a", 0, 0, 0], ["Ce", "4h", 0, 0.2527, 0.5], ["Ce", "4i", 0.2703, 0, 0.5395], ["S", "4i", -0.0025, 0, 0.3182], ["S", "4i", 0.4738, 0, 0.292], ["S", "8j", 0.2395, 0.2344, 0.3037]], "relaxed_in": "r²SCAN+rVV10", "starting_structure": "a calculated one from the Alexandria database"}, "values": {"sites": {"Tl": {"Vzz_1e21_V_per_m2": -10.7, "asymmetry": 0.13}, "Ce1": {"Vzz_1e21_V_per_m2": null}, "Ce2": {"Vzz_1e21_V_per_m2": null}, "S1": {"Vzz_1e21_V_per_m2": 1.9, "asymmetry": 0.08, "Vzz_axis": "at 50° to its shortest bond (to Ce)", "isotope": "33S", "quadrupole_coupling_size_MHz": 3.2, "highest_NQR_line_MHz": 1.6}, "S2": {"Vzz_1e21_V_per_m2": -1.04, "asymmetry": 0.95, "Vzz_axis": "towards a neighbouring Ce", "isotope": "33S", "quadrupole_coupling_size_MHz": 1.74, "highest_NQR_line_MHz": 0.991}, "S3": {"Vzz_1e21_V_per_m2": 1.93, "asymmetry": 0.67, "Vzz_axis": "at 34° to its shortest bond (to Ce)", "isotope": "33S", "quadrupole_coupling_size_MHz": 3.24, "highest_NQR_line_MHz": 1.73}}}, "ground_state": {"method": "r²SCAN+rVV10", "program": "dft", "energy_above_hull_meV_per_atom": 167, "magnetic_order": "ferromagnetic", "kind_of_order_is_decided_in_this_method": false}, "notes_on_the_results": {"notes": ["In 10²¹ V/m², Vzz comes out as +12.4 (asymmetry 0.07) at Ce1 and +11.5 (asymmetry 0.05) at Ce2. That isn't given as a value, since the f shell may be partly filled, and this calculation can't be relied on for which of its orbitals are filled.", "By Löwdin's projections, S1's p orbital along the axis of Vzz holds 1.49 electrons, and the two across it 1.54 each on average; S2's p orbital along the axis of Vzz holds 1.53 electrons, and the two across it 1.52 each on average; S3's p orbital along the axis of Vzz holds 1.49 electrons, and the two across it 1.55 each on average. These counts move charge from anions to cations, so they compare only between sites with like neighbours, and to about 0.03 electron. In our tests an imbalance of under 0.2 electron followed the gradient poorly.", "At Tl, a coarser mesh of k-points may change the gradient by up to a quarter, or by 0.04 × 10²¹ V/m² where it is small.", "Where the asymmetry is near 1, Vzz's sign and axis say little.", "The remaining notes are on the crystal's structure and ground state.", "The magnetic order is undecided, since the lowest states are too close to rank with confidence.", "The ground state's Fermi level lies less than 0.1 eV above a gap of about 0.8 eV, with 1 electron between them for every 13 atoms.", "Spin–orbit coupling takes the ground state's density of states at the Fermi level from 0.84 to 1.13 per eV per atom. So large a change may come from a sharp peak, and is then unreliable."]}, "run_times": {"this_property": ["r²SCAN+rVV10 single point with electric field gradients, 2 runs (13 atoms, spin-polarised): 4.4 min (6×6×6 k-mesh) and 8.3 min (500 k-points) on 16 vCPUs (Intel Xeon).", "r²SCAN+rVV10 single point (13 atoms, 6×6×6 k-mesh, spin-polarised): 4.2 min on 16 vCPUs (Intel Xeon).", "Together these used 4.5 vCPU-hours."]}}